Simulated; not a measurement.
{"formula": "Hg2NpBr4", "space_group": "P-1", "property": "electric field gradients and quadrupole couplings", "method": {"name": "r²SCAN+U (U = 1 eV on Np)", "program": "dft", "known_error": "These runs use the DFT code's usual PAW data, as the ground state did."}, "notes": ["The gradients are for atoms at rest. Vzz is the tensor's principal value of largest size. A coupling is the size of eQVzz/h, for the isotope's tabulated quadrupole moment Q (Stone, IAEA, INDC(NDS)-0833, 2021). A site's number counts its element's sites in the structure's order.", "Spin–orbit coupling is left out, which can move the gradients at and beside Hg and Np. In our tests it moved some heavy elements' by next to nothing, and Bi's in Bi₂Se₃ by over half.", "The gradients are those of the magnetic state, whose order, uneven filling of the orbitals or slight distortion can give a site a gradient or an asymmetry that the structure's symmetry forbids. Where it makes a site's atoms differ, the largest is given. An NQR line leaves out the hyperfine field of that order, which would split it.", "The remaining notes are on the crystal's structure and ground state.", "The ground state's moments on neptunium are the spins alone, without the orbital moments that spin–orbit coupling brings. The real moments on neptunium, and their order, may be quite different, or they may vanish.", "With spin–orbit coupling a gap in r²SCAN+U is usually too narrow, so it needn't be nearer the real one than the gap without.", "r²SCAN+U can choose the wrong magnetic order, or give one to a crystal that really has none."], "caution": "Some of these results are doubtful; see the notes after them.", "structure": {"cell": {"a": 7.353, "b": 9.295, "c": 8.408, "alpha": 104.11, "beta": 61.87, "gamma": 86.57}, "sites": [["Hg", "2i", 0.2196, 0.1121, -0.0938], ["Hg", "2i", 0.0836, 0.9705, 1.1925], ["Np", "2i", 0.3407, 0.5493, 0.3328], ["Br", "2i", 0.118, 0.3065, 0.455], ["Br", "2i", 0.2539, 0.4577, 0.0181], ["Br", "2i", 0.3241, 0.6722, 0.6962], ["Br", "2i", 0.3267, 0.8781, 0.3535]], "relaxed_in": "r²SCAN+U (U = 1 eV on Np)", "starting_structure": "a calculated one from the Alexandria database"}, "values": {"sites": {"Hg1": {"Vzz_1e21_V_per_m2": 14.4, "asymmetry": 0.33, "Vzz_axis": "at 86° to its shortest bond (to Hg)", "isotope": "201Hg", "quadrupole_coupling_size_MHz": 135, "highest_NQR_line_MHz": 68.8}, "Hg2": {"Vzz_1e21_V_per_m2": 19.0, "asymmetry": 0.68, "Vzz_axis": "at 85° to its shortest bond (to Hg)", "isotope": "201Hg", "quadrupole_coupling_size_MHz": 178, "highest_NQR_line_MHz": 95.6}, "Np": {"Vzz_1e21_V_per_m2": null}, "Br1": {"Vzz_1e21_V_per_m2": 6.91, "asymmetry": 0.88, "isotope": "79Br", "quadrupole_coupling_size_MHz": 51.5, "highest_NQR_line_MHz": 28.9}, "Br2": {"Vzz_1e21_V_per_m2": -8.66, "asymmetry": 0.5, "isotope": "79Br", "quadrupole_coupling_size_MHz": 64.6, "highest_NQR_line_MHz": 33.6}, "Br3": {"Vzz_1e21_V_per_m2": -11.6, "asymmetry": 0.36, "isotope": "79Br", "quadrupole_coupling_size_MHz": 86.6, "highest_NQR_line_MHz": 44.2}, "Br4": {"Vzz_1e21_V_per_m2": -8.65, "asymmetry": 0.97, "isotope": "79Br", "quadrupole_coupling_size_MHz": 64.6, "highest_NQR_line_MHz": 37.0}}}, "ground_state": {"method": "r²SCAN+U", "program": "dft", "energy_above_hull_meV_per_atom": 52, "magnetic_order": "ferromagnetic", "kind_of_order_is_decided_in_this_method": false}, "notes_on_the_results": {"notes": ["In 10²¹ V/m², Vzz comes out as −6.88 (asymmetry 0.81) at Np. That isn't given as a value, since the f shell may be partly filled, and this calculation can't be relied on for which of its orbitals are filled.", "We haven't compared a gradient at Hg1 and Hg2 with measurement, so the known error doesn't cover it.", "Where the asymmetry is near 1, Vzz's sign and axis say little.", "The remaining notes are on the crystal's structure and ground state.", "The crystal's relaxation moved far from the starting structure.", "The magnetic order is undecided, since the lowest states are too close to rank with confidence.", "The gap depends on the order: in r²SCAN+U and on the same k-points, another state, with opposed spins and no net moment, has a gap that is 0.07 eV wider.", "The electrons with a U may settle in several states, and this is the lowest that a search found in this cell."]}, "run_times": {"this_property": ["r²SCAN+U single point with electric field gradients (14 atoms, 100 k-points, spin-polarised): 4.1 min on 16 vCPUs (Intel Xeon)."]}}